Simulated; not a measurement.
{"formula": "PbCu4(AsO4)3", "space_group": "P-1", "property": "magnetic ground state among collinear orders", "method": {"name": "r²SCAN", "program": "dft", "known_error": "On oxides and halides that come out as metals without a U in our tests, it told rightly whether a magnet has a net moment or is an antiferromagnet in 25 of 44, and gave moments to 32 of 38 that have no magnetic order. Its competing phases and elements may have used any of our builds. Put on one zero, their energies agreed within 0.13 meV per atom in nine of ten, but about one magnetic run in fifty ended in another state."}, "notes": ["The moments are spins alone, and a site's is that within a sphere whose radius is about 0.4 of its atom's shortest bond.", "A label such as Cu1 counts that element's sites, in the structure's order.", "The values with spin–orbit coupling rest on a further run, with no atom moved and the spins started along c. All the others leave it out.", "r²SCAN binds monovalent Cu in oxides too weakly against divalent Cu and the metal, by about 0.1 eV for each Cu atom in our test against measurement. So it makes Cu₂O unstable against CuO and Cu, though the real one is stable.", "Without a U, r²SCAN can turn an insulating oxide or halide with moments into a metal.", "r²SCAN can give a metal moments that are too large, or that the real one lacks, and can choose the wrong order."], "caution": "Some of these results are doubtful; see the notes after them.", "structure": {"cell": {"a": 5.233, "b": 8.369, "c": 11.41, "alpha": 89.97, "beta": 89.56, "gamma": 93.88}, "sites": [["Pb", "2i", 0.0012, 0.456, 0.1697], ["Cu", "1a", 0, 0, 0], ["Cu", "1g", 0, 0.5, 0.5], ["Cu", "2i", 0.228, 0.9582, 0.521], ["Cu", "2i", 0.4645, 0.9182, 0.8207], ["Cu", "2i", 0.4897, 0.2884, 0.6678], ["As", "2i", 0.0151, 0.9007, 0.2672], ["As", "2i", 0.4653, 0.3365, 0.39], ["As", "2i", 0.4624, 0.2714, 0.948], ["O", "2i", 0.135, 0.2842, 0.736], ["O", "2i", 0.1707, 0.9744, 0.1447], ["O", "2i", 0.2007, 0.9678, 0.6868], ["O", "2i", 0.2167, 0.6085, 0.6175], ["O", "2i", 0.2284, 0.3911, 0.9841], ["O", "2i", 0.2572, 0.8928, 0.3649], ["O", "2i", 0.2942, 0.5049, 0.3932], ["O", "2i", 0.3146, 0.0835, 0.9173], ["O", "2i", 0.3285, 0.752, 0.9431], ["O", "2i", 0.3763, 0.2242, 0.5096], ["O", "2i", 0.3735, 0.2441, 0.2651], ["O", "2i", 0.3791, 0.6601, 0.1751]], "relaxed_in": "r²SCAN", "starting_structure": "a calculated one from the Materials Project"}, "values": {"magnetic_order": "ferrimagnetic", "kind_of_order_is_decided_in_this_method": false, "net_moment_μB_per_formula_unit": 2.0, "magnetisation_T": 0.094, "site_moments_μB": {"Cu1": -0.66, "Cu2": 0.66, "Cu3": 0.17, "Cu4": 0.64, "Cu5": 0.64, "O1": 0.05, "O2": -0.03, "O3": 0.04, "O4": 0.07, "O6": 0.03, "O7": 0.09, "O9": 0.04, "O10": 0.07, "O11": 0.08, "O12": 0.05}, "spin_polarisation_at_fermi_level_percent": -100, "whole_band_gap_of_the_insulating_spin_eV": 0.75, "with_spin_orbit": {"sizes_of_spin_moments_μB": {"Cu": {"from": 0.17, "to": 0.66}}, "net_spin_moment_μB_per_formula_unit": 1.99}, "without_it_on_the_same_k_points": {"sizes_of_spin_moments_μB": {"Cu": {"from": 0.17, "to": 0.66}}, "net_spin_moment_μB_per_formula_unit": 2.0}, "list_of_orders": [{"order": "the ground state's order (spins opposed in all of the Cu1–Cu4 pairs at 3.27 Å, none of the Cu4–Cu5 pairs at 3.56 Å, none of the Cu2–Cu5 pairs at 3.64 Å and none of the Cu2–Cu4 pairs at 5.53 Å)", "energy_meV_per_magnetic_atom": -5.1}, {"order": "spins opposed in all of the Cu1–Cu4 pairs at 3.27 Å, all of the Cu4–Cu5 pairs at 3.56 Å, none of the Cu2–Cu5 pairs at 3.64 Å and none of the Cu2–Cu4 pairs at 5.53 Å", "energy_meV_per_magnetic_atom": -4.2}, {"order": "spins opposed in all of the Cu1–Cu4 pairs at 3.27 Å, none of the Cu4–Cu5 pairs at 3.56 Å, all of the Cu2–Cu5 pairs at 3.64 Å and all of the Cu2–Cu4 pairs at 5.53 Å", "energy_meV_per_magnetic_atom": -3.3}, {"order": "parallel spins", "energy_meV_per_magnetic_atom": 0}]}, "ground_state": {"method": "r²SCAN", "program": "dft", "energy_above_hull_meV_per_atom": 3}, "notes_on_the_results": {"notes": ["By their coarse meshes of k-points, the list's energies can be several meV off.", "The polarisation is averaged over about 0.1 eV, and is negative since it favours the minority spin.", "The magnetic order is undecided, since the lowest states are too close to rank with confidence. One of them has opposed spins and no net moment, and the values are for another. Spins are opposed in all of the Cu1–Cu4 pairs at 3.27 Å and in all at 3.51 Å.", "This is the lowest state found from 66 collinear starts. The list's distances and energies, per magnetic atom, are from rougher runs with fewer k-points, on the structure relaxed from parallel spins. With the two compared states relaxed and with the full k-points, this state lies 5.7 meV per magnetic atom below parallel spins. The gap depends on the order: in r²SCAN and on the same k-points, another state, with opposed spins and no net moment, has a gap of 0.21 eV. The list leaves out further states, from −3.1 up. The atoms that count as magnetic here are 3/4 of the Cu.", "The ground state's Fermi level lies about 0.7 eV below a gap of about 1.2 eV, with 6 holes between them for every 40 atoms. It is a half-metal, with its gap in the majority spin."]}}